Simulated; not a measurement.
{"title": "H₂O breaking the Ge–Ge dimer bond of (*Ge)₂(*GeF)GeF, on Ge(100)-(2×1), with one F on each dimer atom", "sort": "cleavage of a dimer bond", "process": "chemical etching, by neutral molecules or atoms in a vacuum, with no ions, light or solvent", "equation": "(*Ge)₂(*GeF)GeF + H₂O(g) → (*Ge)₂GeF(OH) + *GeHF", "notation": "A star marks an atom that is bound to the rest of the solid, a dot a dangling bond, and (g) one molecule or atom in the gas.", "surface": "Ge(100)-(2×1), with one F on each dimer atom. It was made from the H-ended face, with F in place of each H.", "molecules": ["H₂O, water"], "series": [{"series": "A molecule breaks one of a surface atom's bonds (the proton's relay: none; the surface: Ge(100)-(2×1), with one F on each dimer atom; the site: 1; the bond: to *GeF (a dimer bond); the atom's end groups: F; the atom's bonds to the solid: 3)", "what_changes": "the etchant", "here": "H₂O"}, {"series": "A molecule breaks one of a surface atom's bonds (the etchant: H₂O; the proton's relay: none; the atom's end groups: F; the atom's bonds to the solid: 3; the kind of bond: one to the solid)", "what_changes": "the surface and its site, and where an atom has unlike bonds the one that breaks", "here": "Ge(100)-(2×1), with one F on each dimer atom; site 1; (*Ge)₂(*GeF)GeF; bond to *GeF (a dimer bond)"}, {"series": "A molecule breaks one of a surface atom's bonds (the etchant: H₂O; the proton's relay: none; the surface: Ge(100)-(2×1), with one F on each dimer atom; the site: 1; the atom's end groups at first: F; the kind of bond: one to the solid; the earlier steps' gas: F₂)", "what_changes": "the number of earlier steps on that atom", "here": "0, (*Ge)₂(*GeF)GeF, bond to *GeF (a dimer bond)"}, {"series": "A molecule breaks one of a surface atom's bonds (the etchant: H₂O; the proton's relay: none; the surface: Ge(100)-(2×1), with one X on each dimer atom; the site: 1; the bond: to *GeX (a dimer bond); the atom's end groups: X; the atom's bonds to the solid: 3)", "what_changes": "the halogen X", "here": "F"}], "method": {"slab": "The slab was cut from the bulk crystal, with 7 atomic layers and an H-capped back. The lowest 2 layers and their H are held. For this record DFT relaxed all but the 32 held atoms of the slab's 80 (Ge₅₆H₁₆F₈), in a periodic cell of 11.31 by 11.31 Å at 90° (1.28 nm²) that is 25 Å high. The cell's sides and the held atoms' places were set beforehand, with our DFT code, another plane-wave PAW code.", "dft": "Plane-wave PAW DFT in VASP 6.6.1, with a cutoff of 500 eV, a 2×2 mesh of k-points shifted from Γ by 0.5 and 0.5 of a step, Gaussian smearing of 0.01 eV and a dipole correction. Each gas is one molecule in a box, at the same cutoff. The PAW datasets are VASP's F_GW_new, Ge_GW, Ge_d, H_GW and O_GW_new, whose projectors are applied in real space on slabs. Of an element's two, the one with the d shell as valence is for its atoms in the bonds that the search named, those that leave, those bound to N, O or F before the step, and a gas's. Structures were converged on r²SCAN+rVV10's own forces, to 0.045 eV/Å unless a doubt says otherwise, by our optimiser, in which a learned potential only chooses the next point. Each energy is then a single point from a fresh start, with its total moment held at a whole number. Where a closed shell on a slab had orbitals that polarise easily, or a narrow gap, a start with opposed moments was tried too, and a triplet if that won, if the gap was narrow or, in r²SCAN+rVV10, if one atom had filled and empty levels close together. A molecule with a small gap was tried at other total moments. Other methods began from r²SCAN+rVV10's moments, and on a slab kept an open shell's total. The lowest state is given, and that search can miss a lower one. The values in HSE06-D3(BJ), rev-vdW-DF2 and RPBE are such single points on r²SCAN+rVV10's structures, and not those methods' own minima or saddles. RPBE has no dispersion term, so can put a state that dispersion binds, as it does a large adsorbed molecule, far too high. Short launches in RPBE start each run, seed its spins, and print the charges of r²SCAN+rVV10's orbitals, which they then hold still. Their energies and forces, of which VASP can warn, aren't used. HSE06's exact exchange is on VASP's coarser grid (PRECFOCK = Fast), which by an estimate puts about 1% of such cases off by 0.02 to 0.05 eV, or over 10% of a small value.", "search": "Paths were searched with the potential PET-MAD (PET-MAD-S 1.6, learned from r²SCAN without spin), with D3(BJ) added. From 1 choice of reacting atoms it relaxed 110 poses with the bonds half made, tried to climb from 16 of them to saddles, and drove the bonds from 10 other starts, and found 8 paths, repeats included. 3 of the lowest paths were then tried in DFT. The record gives one that runs downhill from the gas if there is one, and otherwise the lowest, preferring those without side reactions. Each saddle has a negative curvature in DFT, and was followed down on both sides. A lower path, or another reaction altogether, may exist. Any barrier between the gas and the path's start wasn't searched for in DFT. Beside those counts, a second search from 32 new starts, with another learned potential, offered DFT one further path. The path that is given came from it. The lowest product was also sought by a second search, from new starts.", "clusters": "A value “on a cluster” is the slab's in HSE06-D3(BJ), plus the named method's less HSE06-D3(BJ)'s on H14F2Ge9O, which is cut from each structure around the reacting atoms, with H on its 12 cut bonds. A gas is its own cluster. Those runs are PySCF's, all-electron and scalar-relativistic (X2C), with density fitting and no counterpoise correction. The functionals are in x2c-TZVPPall with added diffuse functions, and the VV10 and rVV10 terms are evaluated on densities that were converged without them. Whatever the cluster leaves out, such as most of a molecule's binding by dispersion, stays the hybrid's. As a test of the cut, the change from r²SCAN+rVV10 to HSE06-D3(BJ) in the barrier differs by 0.05 eV between cluster and slab, or 5% of that value. In six steps of deposition, ωB97M-V's values on a cluster lay a mean 0.07 eV (6%) from its values on the whole slab in our DFT code, mostly binding more, and 0.19 eV (25%) for one adsorption.", "zero_point_terms": "They are harmonic, from the vibrations of 11 atoms at and around the reacting bonds, with all the others held. DFT's are from central differences of 0.03 Å, which soften the turning of an X–H, so that a free H₂'s or HF's reads up to about 200i cm⁻¹. "}, "known_errors": ["Where 17 saddles from the same search were set against experiments, mostly for small molecules on silicon and metals, r²SCAN+rVV10's energy from the gas was off by 0.38 eV on average (70% of their mean size), and too low in 16. Against seven measured activation energies of eliminations from silanes, halodisilanes and germanes in the gas, r²SCAN+rVV10 with zero-point terms was off by 0.18 eV on average (8%), and missed our mark on the changes between like reactions (0.28 eV off, or about 100% of their mean size). On those molecules ωB97M-V (7%) and CCSD(T) (5%) met our marks. The highest step of one atom's removal didn't predict the measured activation energies of eight whole etches of Si and SiO₂, and missed our mark. Three of those, all by halogens or their atoms, had a stage for which no path to a stable product was found, and the other five were off by 0.8 eV on average (about 80%). These checks, and any counts of repeated searches, are from calculations in our DFT code, another code. The quickest 26 of 28 steps that were searched afresh in both codes had the same sort of outcome, though in one a search found only a part of the path. Their r²SCAN+rVV10 barriers and other energies differed by a mean 0.018 eV (under 2%), and by at most 0.05 eV but for two reaction energies (0.13 and 0.28 eV), whose searches probably found different products. The other 2 weren't compared.", "In a random 44 steps with a whole barrier, a harder search from another seed moved that by a mean 0.04 eV (3%), and lowered no highest saddle by over 0.05 eV, but in two it found only a barrier 0.3 or 0.5 eV (5 or 48%) higher. Of eight with a partial or stray path, it lowered one by 1.05 eV (75% of those barriers' mean). Of 11 with no barrier, it gave a saddle in one. ", "Energies are electronic ones, extrapolated to no smearing, with no zero-point, thermal or entropy terms and no spin–orbit coupling. They hold for this slab and coverage, and the slab's size wasn't varied for this case."], "reacting_bonds": {"mechanism_searched": "The reacting Ge atom gains OH, and the Ge atom from which it parts gains H.", "site_and_mechanism": "directly", "bonds_to_form": ["Ge49–O81", "Ge52–H82"], "bonds_to_break": ["O81–H82", "Ge49–Ge52"]}, "outcome": "Two saddles were found on the path.", "values": [{"quantity": "barrier", "definition": "The energy of saddle 2 less that of the path's start. It's the path's largest rise from a minimum to a later saddle.", "eV": {"r²SCAN+rVV10": 0.84, "HSE06-D3(BJ)": 0.93, "rev-vdW-DF2": 0.75, "RPBE": 0.85, "ωB97M-V on a cluster": 0.98}, "agreement": "The slab's 3 methods with dispersion span 0.18 eV, or 21% of r²SCAN+rVV10's value.", "zero_point_term_to_add_eV": {"r²SCAN+rVV10": -0.15}}, {"quantity": "saddle's energy from the gas", "definition": "The energy of saddle 2 less that of the reactants apart. It's negative where the saddle lies below the gas's level.", "eV": {"r²SCAN+rVV10": 0.09, "HSE06-D3(BJ)": 0.3, "rev-vdW-DF2": 0.11, "RPBE": 0.68, "ωB97M-V on a cluster": 0.29}, "agreement": "The slab's 3 methods with dispersion agree on the sign, and span 0.21 eV. RPBE, without dispersion, has the same sign as r²SCAN+rVV10.", "zero_point_term_to_add_eV": {"r²SCAN+rVV10": -0.07}}, {"quantity": "reverse barrier", "definition": "The energy of saddle 2 less that of the path's end. It's the largest such rise on the way back from the path's end.", "eV": {"r²SCAN+rVV10": 0.86, "HSE06-D3(BJ)": 0.88, "rev-vdW-DF2": 0.71, "RPBE": 0.61, "ωB97M-V on a cluster": 1.07}, "agreement": "The slab's 3 methods with dispersion span 0.17 eV, or 20% of r²SCAN+rVV10's value.", "zero_point_term_to_add_eV": {"r²SCAN+rVV10": -0.06}}, {"quantity": "adsorption energy", "definition": "The energy of the path's start less that of the reactants apart. It's negative where the gas binds, before it reacts. Only places near the reacting sites were searched.", "eV": {"r²SCAN+rVV10": -0.76, "HSE06-D3(BJ)": -0.63, "rev-vdW-DF2": -0.63, "RPBE": -0.17, "ωB97M-V on a cluster": -0.69}, "agreement": "The slab's 3 methods with dispersion agree on the sign, and span 0.13 eV, or 17% of r²SCAN+rVV10's value. RPBE, without dispersion, has the same sign as r²SCAN+rVV10.", "zero_point_term_to_add_eV": {"r²SCAN+rVV10": 0.08}}, {"quantity": "reaction energy", "definition": "The energy of the path's end less that of the reactants apart. It's negative where the step releases energy. The product is the minimum in which this path ends, and may not be the lowest.", "eV": {"r²SCAN+rVV10": -0.78, "HSE06-D3(BJ)": -0.58, "rev-vdW-DF2": -0.6, "RPBE": 0.07, "ωB97M-V on a cluster": -0.78}, "agreement": "The slab's 3 methods with dispersion agree on the sign, and span 0.20 eV, or 26% of r²SCAN+rVV10's value. RPBE, without dispersion, has the opposite sign to r²SCAN+rVV10.", "zero_point_term_to_add_eV": {"r²SCAN+rVV10": -0.01}}], "rate_constants": {"about": "log₁₀ of rates in s⁻¹ over one saddle at one site, by harmonic transition-state theory. Each takes its method's energies, and r²SCAN+rVV10's quantum vibrations of the atoms that the zero-point terms cover, with those under 50 cm⁻¹ raised to that. The spread is that of the methods with dispersion. It isn't the whole error, since tunnelling, other paths, anharmonic motion and the other atoms' entropy are left out. None is given where a barrier is too low for the theory, or from a molecule that the method binds by under 3kT. They haven't been checked against measurements, and aren't rates of growth or etching.", "tables": [{"of": "From the gas over saddle 2. It's for a free site and an ideal gas at 1 Torr, and holds while adsorbed molecules mostly desorb again. None is given where they would mostly fill the site.", "rates": [{"celsius": 25, "log10_per_second": {"r²SCAN+rVV10": null, "HSE06-D3(BJ)": -1.5, "rev-vdW-DF2": 1.7, "RPBE": -7.9, "ωB97M-V on a cluster": null}}, {"celsius": 250, "log10_per_second": {"r²SCAN+rVV10": 2.1, "HSE06-D3(BJ)": 0.0, "rev-vdW-DF2": 1.8, "RPBE": -3.6, "ωB97M-V on a cluster": 0.2}, "spread_in_decades": 2.1}, {"celsius": 600, "log10_per_second": {"r²SCAN+rVV10": 2.3, "HSE06-D3(BJ)": 1.0, "rev-vdW-DF2": 2.1, "RPBE": -1.2, "ωB97M-V on a cluster": 1.1}, "spread_in_decades": 1.3}]}, {"of": "From the path's start over saddle 2. The molecule can desorb instead, so this doesn't rank gases by how readily they react.", "rates": [{"celsius": 25, "log10_per_second": {"r²SCAN+rVV10": 0.7, "HSE06-D3(BJ)": -0.7, "rev-vdW-DF2": 2.4, "RPBE": 0.6, "ωB97M-V on a cluster": -1.5}, "spread_in_decades": 3.9}, {"celsius": 250, "log10_per_second": {"r²SCAN+rVV10": 5.7, "HSE06-D3(BJ)": 4.9, "rev-vdW-DF2": 6.6, "RPBE": null, "ωB97M-V on a cluster": 4.4}, "spread_in_decades": 2.2}, {"celsius": 600, "log10_per_second": {"r²SCAN+rVV10": 8.4, "HSE06-D3(BJ)": 7.9, "rev-vdW-DF2": 8.9, "RPBE": null, "ωB97M-V on a cluster": 7.6}, "spread_in_decades": 1.3}]}, {"of": "Backwards from the path's end over saddle 2.", "rates": [{"celsius": 25, "log10_per_second": {"r²SCAN+rVV10": -1.0, "HSE06-D3(BJ)": -1.2, "rev-vdW-DF2": 1.6, "RPBE": 3.2, "ωB97M-V on a cluster": -4.5}, "spread_in_decades": 6.1}, {"celsius": 250, "log10_per_second": {"r²SCAN+rVV10": 4.9, "HSE06-D3(BJ)": 4.8, "rev-vdW-DF2": 6.4, "RPBE": 7.3, "ωB97M-V on a cluster": 2.9}, "spread_in_decades": 3.5}, {"celsius": 600, "log10_per_second": {"r²SCAN+rVV10": 8.1, "HSE06-D3(BJ)": 8.0, "rev-vdW-DF2": 8.9, "RPBE": 9.5, "ωB97M-V on a cluster": 6.9}, "spread_in_decades": 2.0}]}]}, "notes": ["A separate search over sites and conformers found no product of this equation alone that lies more than 0.05 eV below this path's."], "states": {"about": "All of these are r²SCAN+rVV10's, unless a key names another method. An atom's number is its place in the cell, and a bonded neighbour is any atom within about 1.3 times the sum of the covalent radii, which at a saddle can be a mere contact. Energies count from the surface before the step, with any arriving gas far away. An imaginary wavenumber is from DFT's curvature along a direction that the optimiser's model gave, so its size is roughly a lower limit. Stiff vibrations are the harmonic ones above 1300 cm⁻¹, of the atoms around the reacting bonds alone. A slab's gap and edges are those of the whole thin slab at its k-points, surface states and underside included, so they aren't the material's own. Those points omit Γ, so they can overstate even the slab's gap, and serve only to compare states. Where a molecule has no bound empty level, its LUMO is a state of its box. The dipole is the whole cell's, and is positive where its positive end is on top. Bader's charges are left out where their basins were doubtful, and on a slab with covalent bonds between like atoms, where their signs can mislead. Hirshfeld's are on another scale, and are usually several times smaller. ", "in_order": [{"state": "the surface before the step", "is": "a minimum", "lengths_Å": {"Ge49–Ge52": 2.52}, "bonded_neighbours_Å": {"Ge49": "F73 1.74, Ge42 2.44, Ge41 2.44, Ge52 2.52", "Ge52": "F76 1.74, Ge45 2.44, Ge44 2.44, Ge49 2.52"}, "hirshfeld_charges_e": {"Ge49": 0.21, "Ge52": 0.21}, "gap_eV": {"r²SCAN+rVV10": 1.35, "HSE06-D3(BJ)": 1.74}, "band_edges_from_the_vacuum_eV": {"r²SCAN+rVV10": {"highest_filled": -7.3, "lowest_empty": -5.94}, "HSE06-D3(BJ)": {"highest_filled": -7.59, "lowest_empty": -5.85}}, "dipole_e_Å": -1.77}, {"state": "the arriving gas", "is": "a molecule of H₂O", "lengths_Å": {"O81–H82": 0.96}, "stiff_vibrations_per_cm": [1629, 3778, 3882], "bonded_neighbours_Å": {"O81": "H82 0.96, H83 0.96", "H82": "O81 0.96"}, "hirshfeld_charges_e": {"O81": -0.31, "H82": 0.15}, "homo_lumo_gap_eV": {"r²SCAN+rVV10": 7.19, "HSE06-D3(BJ)": 7.95}}, {"state": "the path's start", "is": "a minimum", "energy_eV": -0.76, "lengths_Å": {"Ge49–O81": 2.95, "Ge52–H82": 2.94, "O81–H82": 0.97, "Ge49–Ge52": 2.52}, "stiff_vibrations_per_cm": [1598, 3698, 3795], "bonded_neighbours_Å": {"Ge49": "F73 1.74, Ge41 2.45, Ge42 2.45, Ge52 2.52", "Ge52": "F76 1.76, Ge44 2.44, Ge45 2.44, Ge49 2.52", "O81": "H83 0.97, H82 0.97", "H82": "O81 0.97"}, "hirshfeld_charges_e": {"Ge49": 0.22, "Ge52": 0.21, "O81": -0.24, "H82": 0.16}, "gap_eV": {"r²SCAN+rVV10": 1.34, "HSE06-D3(BJ)": 1.73}, "dipole_e_Å": -1.36}, {"state": "saddle 1", "is": "a saddle", "energy_eV": 0.04, "lengths_Å": {"Ge49–O81": 2.01, "Ge52–H82": 2.64, "O81–H82": 0.98, "Ge49–Ge52": 3.38}, "angles_deg": {"H82–O81–Ge49": 106, "Ge52–Ge49–O81": 73, "O81–H82–Ge52": 134, "Ge49–Ge52–H82": 46}, "stiff_vibrations_per_cm": [1609, 3233, 3476], "bonded_neighbours_Å": {"Ge49": "F73 1.77, O81 2.01, Ge42 2.42, Ge41 2.47", "Ge52": "F76 1.77, Ge44 2.48, Ge45 2.49", "O81": "H82 0.98, H83 1.00, Ge49 2.01", "H82": "O81 0.98"}, "hirshfeld_charges_e": {"Ge49": 0.32, "Ge52": 0.12, "O81": -0.14, "H82": 0.16}, "gap_eV": {"r²SCAN+rVV10": 1.27, "HSE06-D3(BJ)": 1.65}, "dipole_e_Å": -1.24}, {"state": "intermediate 1", "is": "a minimum", "energy_eV": -0.05, "lengths_Å": {"Ge49–O81": 1.98, "Ge52–H82": 2.34, "O81–H82": 1.01, "Ge49–Ge52": 3.97}}, {"state": "saddle 2", "is": "a saddle", "energy_eV": 0.09, "lengths_Å": {"Ge49–O81": 1.89, "Ge52–H82": 1.84, "O81–H82": 1.23, "Ge49–Ge52": 3.87}, "angles_deg": {"H82–O81–Ge49": 112, "Ge52–Ge49–O81": 50, "O81–H82–Ge52": 162, "Ge49–Ge52–H82": 36}, "imaginary_wavenumber_per_cm": 872, "stiff_vibrations_per_cm": [1327, 3674], "bonded_neighbours_Å": {"Ge49": "F73 1.75, O81 1.89, Ge42 2.43, Ge41 2.43", "Ge52": "F76 1.77, H82 1.84, Ge44 2.46, Ge45 2.47", "O81": "H83 0.97, H82 1.23, Ge49 1.89", "H82": "O81 1.23, Ge52 1.84"}, "hirshfeld_charges_e": {"Ge49": 0.34, "Ge52": 0.19, "O81": -0.18, "H82": 0.05}, "gap_eV": {"r²SCAN+rVV10": 1.38, "HSE06-D3(BJ)": 1.77}, "dipole_e_Å": -1.26}, {"state": "the path's end", "is": "a minimum", "energy_eV": -0.78, "lengths_Å": {"Ge49–O81": 1.8, "Ge52–H82": 1.52, "O81–H82": 2.58, "Ge49–Ge52": 4.09}, "stiff_vibrations_per_cm": [2150, 3753], "bonded_neighbours_Å": {"Ge49": "F73 1.74, O81 1.80, Ge41 2.42, Ge42 2.42", "Ge52": "H82 1.52, F76 1.82, Ge44 2.44, Ge45 2.44", "O81": "H83 0.97, Ge49 1.80", "H82": "Ge52 1.52"}, "hirshfeld_charges_e": {"Ge49": 0.34, "Ge52": 0.27, "O81": -0.28, "H82": -0.02}, "gap_eV": {"r²SCAN+rVV10": 1.39, "HSE06-D3(BJ)": 1.78}, "dipole_e_Å": -1.31}]}, "structures": {"about": "Positions in Å of the reacting groups and the atoms that hold them, with the vacuum along +z. The minima and saddles are r²SCAN+rVV10's. The slab is periodic in its plane, so two bonded atoms may be printed a cell apart.", "the path's start": "Ge41 4.31 4.20 14.03; Ge42 7.13 7.02 14.05; Ge44 7.01 1.45 14.03; Ge45 9.84 4.30 14.05; Ge49 6.18 5.13 15.29; Ge52 7.95 3.34 15.25; F73 5.58 5.56 16.87; F76 8.41 2.91 16.89; O81 8.47 5.65 17.08; H82 8.67 4.89 17.65; H83 8.27 6.39 17.67", "saddle 1": "Ge41 4.26 4.14 14.05; Ge42 7.20 7.07 13.81; Ge44 7.10 1.55 14.08; Ge45 9.76 4.18 14.06; Ge49 5.70 5.78 15.21; Ge52 7.98 3.32 15.58; F73 4.49 7.01 15.63; F76 8.97 2.34 16.68; O81 6.41 5.93 17.08; H82 7.00 5.16 17.20; H83 7.00 6.74 17.14", "saddle 2": "Ge41 4.24 4.14 13.99; Ge42 7.17 7.08 13.93; Ge44 7.10 1.52 14.05; Ge45 9.79 4.21 14.03; Ge49 5.61 5.74 15.21; Ge52 8.32 3.00 15.60; F73 4.51 6.88 15.96; F76 9.49 1.84 16.24; O81 6.35 4.98 16.77; H82 7.21 4.15 16.52; H83 6.68 5.64 17.41", "the path's end": "Ge41 4.23 4.18 13.98; Ge42 7.13 7.09 13.97; Ge44 7.02 1.47 14.05; Ge45 9.84 4.29 14.04; Ge49 5.75 5.57 15.26; Ge52 8.64 2.67 15.41; F73 4.88 6.46 16.48; F76 9.92 1.40 15.21; O81 6.83 4.44 16.17; H82 8.59 2.72 16.93; H83 6.89 4.66 17.11"}, "run_times": ["search for the step's paths with the learned potential PET-MAD and D3(BJ) (83 atoms): 2,575 s on 16 vCPUs (AMD EPYC).", "starts for a second search with the learned potential PET-MAD and D3(BJ) (83 atoms): 262 s on 8 vCPUs (AMD EPYC).", "searches for saddles and their ends with a learned potential, and not DFT (83 atoms): 85 s on one shared H100.", "single points on a second search's paths with the learned potential PET-MAD and D3(BJ) (83 atoms): 29 s on 4 vCPUs (Intel Xeon).", "search for the lowest product with the learned potential PET-MAD and D3(BJ) (83 atoms): 365 s on 16 vCPUs (AMD EPYC).", "first guesses at the step's saddles with the learned potential PET-MAD and D3(BJ) (83 atoms): 217 s on 16 vCPUs (Intel Xeon).", "relaxations with a learned potential, and not DFT (83 atoms): 36 s on one shared H100.", "checks of the proposed structures with the learned potential PET-MAD and D3(BJ) (83 atoms): 17 s on 8 vCPUs (AMD EPYC).", "single points of a molecule or a capped cluster in HSE06-D3(BJ), ωB97M-V, r²SCAN+rVV10, in a triple-zeta basis, in PySCF, 5 runs (23 to 26 atoms): 264 to 339 s each on 32 vCPUs (AMD EPYC, Intel Xeon).", "single points of a molecule or a capped cluster in HSE06-D3(BJ), ωB97M-V, r²SCAN+rVV10, in a triple-zeta basis, in PySCF (3 atoms): 12 s on 8 vCPUs (AMD EPYC)."]}